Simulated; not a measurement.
{"formula": "TaCoIrAl", "space_group": "F-43m", "property": "magnetic ordering temperature, exchange couplings and magnons", "method": {"name": "r²SCAN fit to collinear orders' energies, with a classical Monte Carlo", "program": "The DFT code and UppASD 6.0.2", "known_error": "On insulators in our tests, it came within a quarter of the measured ordering temperature for 8 of 17, and was mostly too high."}, "notes": ["The couplings are from the energies of collinear orders, with the relaxed crystal held. 14 runs were made, in cells of up to 16 atoms. The k-meshes have 180 to 392 points.", "The Curie–Weiss temperature is much rougher than an ordering temperature, and can have the wrong sign where couplings compete.", "A coupling's neighbours are the number of such pairs that an atom of its first site has, on average.", "With the same couplings, quantum spins S would have mean-field and Curie–Weiss temperatures (S + 1)/S times as large as these classical ones.", "The values leave out spin–orbit coupling.", "The remaining notes are on the crystal's structure and ground state.", "r²SCAN can choose the wrong magnetic order, or give one to a crystal that really has none."], "caution": "Some of these results are doubtful; see the notes after them.", "structure": {"cell": {"a": 6.119}, "sites": [["Ta", "4a", 0, 0, 0], ["Co", "4c", 0.25, 0.25, 0.25], ["Ir", "4d", 0.75, 0.75, 0.75], ["Al", "4b", 0.5, 0.5, 0.5]], "relaxed_in": "r²SCAN", "starting_structure": "a calculated one from the Open Quantum Materials Database"}, "values": {"curie_temperature_K": 161, "mean_field_temperature_K": 196, "curie_weiss_temperature_K": 196, "model_keeps_the_order": true, "magnon_bandwidth_meV": 85, "spin_wave_stiffness_meV_Å2": 206, "exchange_stiffness_pJ_per_m": 2.9, "mean_spins_with_what_they_induce_μB": {"Co": 2.0}, "chief_couplings": [{"pair": "Co–Co", "distance_Å": 4.33, "neighbours": 12, "J_meV": 4.2}, {"pair": "Co–Co", "distance_Å": 6.12, "neighbours": 6, "J_meV": -2.36}, {"pair": "Co–Co", "distance_Å": 7.49, "neighbours": 24, "J_meV": 0.54}, {"pair": "Co–Co", "distance_Å": 8.65, "neighbours": 12, "J_meV": 0.1}]}, "ground_state": {"method": "r²SCAN", "program": "dft", "energy_above_hull_meV_per_atom": 0, "magnetic_order": "ferromagnetic"}, "notes_on_the_results": {"notes": ["They are fitted to E = −Σ J e·e over pairs of unit vectors, so a positive J favours parallel spins. There are 4 couplings, out to 8.7 Å, which take in those of longer bonds. The fit misses the energies by 0.13 meV per spin, where those energies span 42 meV per spin. In this method it is a metal, whose couplings can reach much further than these cells show, so the fit is rougher than an insulator's.", "All of one atom's couplings add up to: Co +50.6 meV.", "In the model this order is stable against every small turn, so no spiral, canting or other order lies lower.", "The magnons are from linear spin-wave theory without anisotropy. The higher magnons would be broadened by the electrons' spin flips.", "The remaining notes are on the crystal's structure and ground state.", "The gap depends on the magnetic order: on the k-points of the final runs in r²SCAN, an order with opposed spins at +17.6 meV per Co has a gap of about 0.5 eV, where the given order has none.", "Calculated moments can open a gap as narrow as this crystal's in one that is really a metal, as r²SCAN's do in TaSe₂, though a real gap may also be wider."]}, "run_times": {"this_property": ["r²SCAN single point, 8 runs (spin-polarised): from 19 s (8 atoms, 392 k-points) to 43 s (16 atoms, 200 k-points) on 4 vCPUs (AMD EPYC), summing to 3.4 min.", "r²SCAN single point, 6 runs (16 atoms, spin-polarised): from 10 s (243 k-points) to 20 s (180 k-points) on 16 vCPUs (AMD EPYC), summing to 90 s.", "UppASD, classical Heisenberg Monte Carlo temperature scan with the model's ground state and spin waves (1 spin and 27 couplings per cell, supercells of some thousands of spins): 18 s on 16 vCPUs (Intel Xeon).", "Together these used 42 vCPU-minutes."]}}